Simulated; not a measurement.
{"formula": "MnInAlTe4", "space_group": "I-4", "property": "surface energy and band edges", "of": {"face": "(1 1 0)", "terminations": ["MnInTe2, with AlTe2 at 2.20 Å beneath it as cut", "AlTe2, with MnInTe2 at 2.20 Å beneath it as cut"]}, "method": {"name": "r²SCAN+rVV10 on a slab", "program": "dft"}, "notes": ["The cut breaks 1.9 Al–Te (2.63 Å), 1.9 In–Te (2.80 Å) and 1.9 Mn–Te (2.73 Å) bonds per nm², for the two new faces together.", "The slab's two sides differ, so its energy and stress are their means, and any pair of numbers is in the order of the terminations.", "The slab is bare and stoichiometric. A learned potential (PET-OMat) chose its cut.", "The values leave out spin–orbit coupling.", "The remaining notes are on the crystal's structure and ground state.", "Without a U, the gap in r²SCAN+rVV10 of a compound with moments on an open d shell can be several times too narrow.", "With spin–orbit coupling a gap in r²SCAN+rVV10 is usually too narrow, so it needn't be nearer the real one than the gap without.", "r²SCAN+rVV10 can choose the wrong magnetic order, or give one to a crystal that really has none."], "caution": "Some of these results are doubtful; see the notes after them.", "structure": {"cell": {"a": 6.228, "c": 11.97}, "sites": [["Mn", "2a", 0, 0, 0], ["In", "2b", 0, 0, 0.5], ["Al", "2c", 0, 0.5, 0.25], ["Te", "8g", 0.2363, 0.2533, 0.8603]], "relaxed_in": "r²SCAN+rVV10", "starting_structure": "a calculated one, made by putting other elements into a structure from the Materials Project or the Crystallography Open Database and relaxing it with the learned potential PET-OMat", "slab": {"atoms": 70, "thickness_A": 22.0, "surface_cell": {"a": 7.43, "b": 14.5, "gamma": 78.0}}}, "values": {"mean_surface_energy_J_per_m2": null, "ionisation_energy_eV": null, "electron_affinity_eV": null}, "ground_state": {"method": "r²SCAN+rVV10", "program": "dft", "energy_above_hull_meV_per_atom": 0, "magnetic_order": "antiferromagnetic"}, "notes_on_the_results": {"notes": ["As cut, the slab has an electric field inside, from a polar cut or from charge that passes between its sides, and it wasn't relaxed. Another termination of this face needn't have one. Such a field tilts a slab's levels, and makes its energy depend on its thickness. So its figures are unreliable, and none is given as a value."], "on_the_method": {"known_error": "None applies, since it gives no value."}}, "run_times": {"this_property": ["The learned potential PET-OMat, first guess at the structure, which DFT may not use (14 atoms): 8 s on 4 vCPUs (AMD EPYC).", "The learned potential PET-OMat, screening and relaxations of candidate slabs, 5 runs (at most 96 atoms): from 58 s (1 face) to 4.2 min (13 faces) on 16 vCPUs, summing to 9.3 min.", "r²SCAN+rVV10 single point, 30 runs (spin-polarised): from 14 s (14 atoms, 36 k-points) to 26 min (56 atoms, 45 k-points, cell with vacuum) on 16 vCPUs, summing to 2.1 h.", "r²SCAN+rVV10 single point (84 atoms, 25 k-points, spin-polarised, cell with vacuum): 15 min on 32 vCPUs (Intel Xeon).", "r²SCAN+rVV10 relaxation in a fixed cell, 5 runs (spin-polarised, cell with vacuum): from 5.0 min (84 atoms, 4 k-points, 5 steps) to 16 min (84 atoms, 9 k-points, 6 steps) on 16 vCPUs (Intel Xeon), summing to 46 min.", "HSE06 single point with band energies (14 atoms, 18 k-points, bands at 5 k-points, spin-polarised): 92 s on 16 vCPUs (Intel Xeon).", "r²SCAN+rVV10 single point with band energies, 2 runs (spin-polarised): 28 s (14 atoms, 18 k-points, bands at 1 k-point) and 17 min (84 atoms, 4 k-points, bands at 14 k-points, cell with vacuum) on 16 vCPUs (Intel Xeon).", "HSE06 single point, 2 runs (56 atoms, spin-polarised, cell with vacuum): 2.2 min (1 k-point) and 12 min (4 k-points) on 16 vCPUs.", "Together these used 65 vCPU-hours.", "These runs were for 8 cuts of its faces together."]}}